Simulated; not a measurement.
{"step": "SiH3Cl* → SiH2Cl* + H*", "covered_by": "Si*, 18 in the cell, or 11.8 a nm²", "face": "TaSi₂(10-12)", "about": "Part of a network of reactions for the thermal atomic layer deposition of TaSi2 on itself. The slab was cut from the crystal at rev-vdW-DF2's lattice (a = 4.800, c = 6.586 Å), and is 7.6 Å thick, with its lowest 52% of atoms held and Si outermost. In rev-vdW-DF2 it had the lowest surface energy of 24 endings of 6 low-index faces that aren't polar, each in its smallest cell, at chemical potentials midway between those of the film's equilibria with its two neighbouring solids. In rev-vdW-DF2's tests of this slab with Cl, CO and an adatom, a finer k-mesh than the energies' moved an energy of adsorption by up to 0.009 eV (0.6%), a wider cell (where the site was the same) by 0.01 eV (0.7%), and more held layers by 0.06 eV (3.8%), where the percentages are of those energies' mean size.", "method": "Plane-wave PAW DFT in our DFT code. rev-vdW-DF2 made the structures and vibrations, from starts that learned potentials proposed, and r²SCAN+rVV10, optB88-vdW and RPBE are single points on those structures. optB88-vdW is close kin to rev-vdW-DF2, so their agreement shows little. RPBE has no dispersion, so it binds large fragments too weakly, to the slab and to each other. A star marks what is adsorbed. Energies are electronic, with no zero-point energy unless they say so. PET-MAD ran with D3 dispersion. The slab is Ta27Si60, with its lowest 45 atoms held, in a cell of 1.53 nm² by 27.5 Å, with a dipole correction. Its k-mesh is 2×2 shifted for structures and 3×3 shifted for energies, which are extrapolated from a Gaussian smearing of 0.2 eV. Each energy had a search for lower electronic states. rev-vdW-DF2's also tested for a magnet, and the other methods have spin only where it found one. In a bond or a structure the slab's atoms are marked (s) and the layer's (l), and z is from the slab's highest atom under the layer alone. Atoms count as bonded within 1.22 times the sum of their covalent radii plus 0.1 Å, and hollows of different stacking aren't told apart. Wavenumbers are with the slab held still, so by the reduced mass the stretch of a bond to one of its atoms is too low, by up to about half where that atom is much the lighter. The layer is held still too, so the stretch of a heavy atom's bond to one of its light atoms can be several times too low. The layer serves as the surface. Its atoms stay near their places in the lowest arrangement found in which all touch the slab, and none of the slab's moves by over about 1.8 Å. Each energy is taken against that layer alone. Whatever the equation names is added to the whole layer. Whether such a layer would form, or last at a process's temperature, isn't tested here. Each reactant and product is at its lowest found, in a cell of its own with the whole layer. But SiH3Cl* was sought by landing the free molecule, so a lower form may lie behind a barrier. A path may pass through such a form, and the values still count from the given one.", "the_layer_alone_in_rev-vdW-DF2": {"copies_by_their_bonds": {"Si to 1 Si and 1 Ta": 5, "Si to 3 Si and 1 Ta": 4, "Si to 2 Si and 2 Ta": 4, "Si to 1 Si": 2, "Si to 4 Si and 2 Ta": 1, "Si to 1 Si and 2 Ta": 1, "no bond to the slab": 1}, "contacts_of_bonding_length_between_copies": {"Si–Si": 20}, "it_rebuilds_the_face": "It moves atoms of the slab by up to about 1.6 Å."}, "search": "The learned potential PET-MAD began 18 scans and 40 guesses with the bonds half made, and refined the lowest. DFT tried 2 of its lowest paths, and a lower one may exist. Moves between sites are taken to be faster than the step.", "known_errors": ["Against 15 barriers of small molecules on Ru, Rh, Ir and NiAl, derived from measurements (three are those of functionals that match molecular beams, one of them RPBE), the mean absolute error was 0.41 eV (46% of the mean size) in rev-vdW-DF2, 0.50 (55%) in r²SCAN+rVV10, 0.35 (39%) in optB88-vdW and 0.16 (18%) in RPBE. On average rev-vdW-DF2 put the 7 from the gas 0.56 eV (77%) too low, the 5 splittings on the surface 0.29 eV (31%) too low and the 3 recombinations 0.28 eV (22%) too high. In rev-vdW-DF2, 29 differences between them of over 0.2 eV (0.87 on average) were 58% off, and 86% had the right sign. So rev-vdW-DF2 missed our pass mark (0.2 eV and 25%, with differences under 50% off and 85% right in sign). RPBE met it. Trends between faces are barely tested. No measured case had a halogen, a precursor or a large ligand, or was on Mo or a silicide.", "That check is of clean faces. Among spectators only two values were checked, water's binding among O on Ru and CO's barrier to burning among O on Rh (with 0.44 of a layer, against the measured 0.5), and the mean absolute error was 0.18 eV (20% of the mean size) in rev-vdW-DF2, 0.33 (37%) in r²SCAN+rVV10, 0.18 (21%) in optB88-vdW and 0.27 (30%) in RPBE. These are too few for a pass.", "A lower arrangement may exist. A fragment that is no step's reactant has seldom had such a start.", "Of 161 random states and tops on covered faces, a search twice as long from another seed found one lower by over 0.1 eV for 29 (18%), by 1.12 eV at most, and only a higher one for 25. It found one for 1 of the 2 that had none.", "In 14 random cases with no spin in the narrower cells, VASP's r²SCAN+rVV10 gave the saddles' heights over their two ends within 0.008 eV of this program's on average (1.0% of their mean size), and 0.04 eV at worst."], "outcome": "The top is a saddle that was converged on DFT's forces, with a negative curvature along its mode. DFT relaxations from its two sides gave the structures before and after it. Those could stop at 0.05 eV/Å, so either may be a shelf and no true minimum.", "top_above_the_reactants_eV": {"covered": {"rev-vdW-DF2": 0.54, "r²SCAN+rVV10": 0.49, "optB88-vdW": 0.59, "RPBE": 0.54, "range": "0.10 eV, 19% of their mean size (0.10 eV without RPBE)"}, "clean": {"rev-vdW-DF2": 0.04, "r²SCAN+rVV10": 0.05, "optB88-vdW": 0.05, "RPBE": 0.05}}, "top_above_the_free_molecule_eV": {"covered": {"rev-vdW-DF2": 0.11, "r²SCAN+rVV10": 0.07, "optB88-vdW": 0.1, "RPBE": 0.81, "range": "0.74 eV, 272% of their mean size (0.04 eV without RPBE)", "signs": "agree"}, "clean": {"rev-vdW-DF2": -0.92, "r²SCAN+rVV10": -0.98, "optB88-vdW": -0.75, "RPBE": -0.15}}, "top_above_the_products_eV": {"covered": {"rev-vdW-DF2": 1.6, "r²SCAN+rVV10": 1.82, "optB88-vdW": 1.64, "RPBE": 1.74, "range": "0.22 eV, 13% of their mean size (0.22 eV without RPBE)"}, "clean": {"rev-vdW-DF2": 0.45, "r²SCAN+rVV10": 0.55, "optB88-vdW": 0.37, "RPBE": 0.38}}, "reaction_energy_eV": {"covered": {"rev-vdW-DF2": -1.07, "r²SCAN+rVV10": -1.33, "optB88-vdW": -1.05, "RPBE": -1.2, "range": "0.28 eV, 24% of their mean size (0.28 eV without RPBE)", "signs": "agree"}, "clean": {"rev-vdW-DF2": -0.41, "r²SCAN+rVV10": -0.5, "optB88-vdW": -0.32, "RPBE": -0.33}}, "rise_of_the_top_from_the_clean_face_eV": {"rev-vdW-DF2": 1.03, "r²SCAN+rVV10": 1.05, "optB88-vdW": 0.85, "RPBE": 0.95, "range": "0.20 eV, 21% of their mean size (0.20 eV without RPBE)", "signs": "agree"}, "rates": {"about": "By transition-state theory, at kT/h over the highest in free energy of the top and the two sides, with no tunnelling, diffusion or count of equivalent paths. Where two fragments meet, a constant is per site, and is to be multiplied by both coverages. The adsorbate's atoms vibrate harmonically on a rigid slab, with imaginary modes and those under 50 cm⁻¹ raised to that, which understates the entropy of what is loosely bound. They leave out the layer's own vibrations and the entropy of its arrangements.", "°C": [200, 300, 400], "forward": {"rev-vdW-DF2_zero_point_change_to_the_top_eV": -0.07, "rev-vdW-DF2_prefactor_over_the_top_at_300_°C_per_s": "6.7e+11", "log10_rate_constant_per_s": {"rev-vdW-DF2": [6.8, 7.7, 8.3], "r²SCAN+rVV10": [7.3, 8.1, 8.7], "optB88-vdW": [6.2, 7.2, 7.9], "RPBE": [6.7, 7.6, 8.3], "range": [1.1, 0.9, 0.8], "range_without_RPBE": [1.1, 0.9, 0.8]}}, "backward": {"rev-vdW-DF2_zero_point_change_to_the_top_eV": -0.06, "rev-vdW-DF2_prefactor_over_the_top_at_300_°C_per_s": "4.8e+12", "log10_rate_constant_per_s": {"rev-vdW-DF2": [-3.8, -0.9, 1.2], "r²SCAN+rVV10": [-6.1, -2.8, -0.5], "optB88-vdW": [-4.2, -1.3, 0.8], "RPBE": [-5.3, -2.1, 0.1], "range": [2.3, 1.9, 1.7], "range_without_RPBE": [2.3, 1.9, 1.7]}}, "from_the_gas": {"about": "Of an ideal gas that is trapped at every collision, and then either leaves or takes this step, on 15 sites a nm².", "collisions_per_site_and_s_at_10_Pa": [9900.0, 9000.0, 8300.0], "log10_chance_per_collision": {"rev-vdW-DF2": [-4.4, -4.1, -3.9], "r²SCAN+rVV10": [-4.0, -3.7, -3.6], "optB88-vdW": [-4.3, -4.0, -3.8], "RPBE": [-11.8, -10.2, -9.1], "range": [7.8, 6.5, 5.5], "range_without_RPBE": [0.4, 0.4, 0.3]}}}, "in_rev-vdW-DF2": {"apart": {"SiH3Cl*": "no bond to the slab", "H*": "H to 1 Si", "SiH2Cl*": "Si to 1 Si"}, "along_the_path": {"before": {"eV_against_the_top_on_the_structures_mesh": -0.46, "parting_Si1–H3_Å": 1.49, "bonded": "no bond to the slab"}, "top": {"eV_against_the_top_on_the_structures_mesh": 0.0, "parting_Si1–H3_Å": 1.63, "bonded": "Si to 1 Si; H to 1 Si"}, "after": {"eV_against_the_top_on_the_structures_mesh": -0.89, "parting_Si1–H3_Å": 2.68, "bonded": "Si to 1 Si; H to 1 Si"}}, "at_the_top": {"bonds_to_the_slab_Å": {"Si1–Si(l)": [2.75], "H3–Si(l)": [1.83]}, "own_bonds_Å": {"Si1–H2": 1.5, "Si1–H3": 1.63, "Si1–H4": 1.5, "Si1–Cl5": 2.13}, "bader_charge_e": -0.26, "bader_charges_e": {"Si1": 2.33, "H2": -0.63, "H3": -0.57, "H4": -0.64, "Cl5": -0.75}, "work_function_eV": {"the_layer_alone": 4.92, "with_it": 5.01}, "wavenumbers_cm-1": "281i 45 75 94 116 218 430 509 662 750 869 972 1383 2100 2132", "structure_Å": "Si1 0.00 0.00 2.74; H2 -0.57 -0.11 4.13; H3 -1.40 0.50 2.09; H4 0.83 1.24 2.63; Cl5 1.30 -1.68 2.82; Si(l) 0.21 -0.27 0.01; Si(l) -2.10 1.68 0.88"}}, "notes": ["SiH3Cl* is bound differently on the clean face (Si to 1 Si and 2 Ta; H to 1 Ta (×2)), so the two faces' values are of unlike states.", "SiH3Cl* is taken as it lands from the gas, with no full bond from its Si to the slab. A form with one may be much lower, and may be the one in which it lands on another face.", "The two faces' tops are bound in unlike ways, so their difference includes a change of path.", "In RPBE the reactant lies above the free molecule at this structure, so barriers and rates from that state mean little there."], "doubts": ["Some of these results are doubtful; see the notes after them."], "notes_on_the_results": {"doubts": ["On PET-MAD 7 of 40 starts of SiH3Cl* on the clean face broke up, so it may split as it lands. Its state is only the lowest that stayed whole."]}, "run_times": ["a search for a fragment's layers with the learned potential PET-MAD (120 atoms): 3,167 s on 16 vCPUs (AMD EPYC).", "anneals by molecular dynamics, and relaxations with a learned potential, and not DFT (105 atoms): 94 s on one shared H100.", "relaxations with a learned potential, and not DFT (105 atoms): 2 s on one shared H100.", "rev-vdW-DF2 relaxation of a slab in our DFT code, 4 runs (105 atoms): 73 to 184 s each on 16 vCPUs (AMD EPYC).", "rev-vdW-DF2 single point on a slab in our DFT code, with a search for lower electronic states, 4 runs (105 to 110 atoms): 32 to 478 s each on 16 vCPUs (AMD EPYC).", "a search for a fragment's poses with the learned potential PET-MAD (110 atoms): 294 s on 16 vCPUs (AMD EPYC).", "a search for a step's saddles with the learned potential PET-MAD (110 atoms): 1,359 s on 16 vCPUs (Intel Xeon).", "rev-vdW-DF2 search for a saddle and its ends in our DFT code, with the learned potential PET-MAD choosing the steps (110 atoms): 848 s on 16 vCPUs (AMD EPYC).", "r²SCAN+rVV10 single point on a slab in our DFT code, with a search for lower electronic states, 2 runs (105 to 110 atoms): 437 to 628 s each on 16 vCPUs (Intel Xeon).", "optB88-vdW single point on a slab in our DFT code, with a search for lower electronic states, 2 runs (105 to 110 atoms): 74 to 126 s each on 16 vCPUs (AMD EPYC).", "RPBE single point on a slab in our DFT code, with a search for lower electronic states, 2 runs (105 to 110 atoms): 79 to 179 s each on 16 vCPUs (AMD EPYC, Intel Xeon).", "rev-vdW-DF2 force constants of an adsorbate by finite differences in our DFT code (110 atoms): 551 s on 16 vCPUs (AMD EPYC)."]}